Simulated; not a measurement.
{"title": "On bare α-Al₂O₃(0001), one Al atom takes 3 Cl and then 2 CH₃CN", "sort": "ligand addition", "process": "A model of a step in thermal atomic layer etching. Materials and reagents are varied systematically, so this pair needn't be a known or workable etch.", "surface": "bare α-Al₂O₃(0001). The reacting atom is one of the top Al atoms, chosen for its low coordination. It starts with 3 O as neighbours.", "notation": "Each energy is that of its equation's right side less the left, so it's negative where energy is released. What isn't in square brackets is a gas.", "series": [{"series": "On oxides, a metal atom takes 3 Cl and then 2 CH₃CN", "what_changes": "the surface", "here": "bare α-Al₂O₃(0001)"}, {"series": "On bare α-Al₂O₃(0001), one Al atom takes 3 Cl and then 2 of a neutral base", "what_changes": "the ligand", "here": "CH₃CN"}, {"series": "On bare α-Al₂O₃(0001), one Al atom takes 3 Cl and then one CH₃CN after another", "what_changes": "their number", "here": 2}], "method": {"slab": "The slab was cut from the bulk crystal, with 4 Al–O₃–Al layers, of which the lowest is held. Its back is bare and relaxed. For this record DFT relaxed all but the 35 held atoms of the slab's 140 (Al₅₆O₈₄), in a periodic cell of 12.58 by 12.58 Å at 120° (1.37 nm²) that is 27.5 Å high.", "dft": "Plane-wave PAW DFT in our DFT code, with a cutoff of 570 eV (around which the plane waves fade out), the Γ point alone, Gaussian smearing of 0.02 eV and a dipole correction. Each gas is one molecule in a box, at the same cutoff. Structures were converged on r²SCAN+rVV10's own forces, to 0.03 eV/Å unless a doubt says otherwise, by our optimiser, in which a learned potential only chooses the next point. Each energy is then a single point with a search for lower electronic states, magnetic ones included. The values in HSE06-D3(BJ), rev-vdW-DF2, RPBE and ωB97M-V are such single points on r²SCAN+rVV10's structures, and not those methods' own minima or saddles. RPBE has no dispersion term, so can put a state that dispersion binds, as it does a large adsorbed molecule, far too high.", "search": "Each changed surface was searched with the potential PET-MAD-S 1.6, learned from r²SCAN without spin, with D3(BJ) added, in 480 to 864 relaxations from random starts, short hot dynamics, ligands placed anew, hops of anions and hops of protons. Only forms in which every ligand is whole and bonded to the reacting atom, and no other metal atom has moved by over 1.6 Å, were counted. Those counts include a deeper search, from new starts and with more moves of anions, for the surface with 3 Cl and 1 CH₃CN on its Al atom and 3 H on its O atoms, the surface with 3 Cl and 2 CH₃CN on its Al atom and 3 H on its O atoms and the surface without its Al atom and with 3 H in its place. Some of its starts had the Cl and OH where other ligands' searches had put them. The vacancy was also searched without the limit on moves, which gained 0.1 eV at most. Molecules' shapes and spins were searched with the learned potential OrbMol-v2. DFT relaxed the lowest one or few of each, and its own lowest is given. A lower form may exist.", "crystal": "The bulk crystal is Al₂O₃ in the space group R-3c, relaxed in r²SCAN+rVV10, with a 5×5×5 mesh of k-points."}, "known_errors": ["This sort of step hasn't been checked against measurements on surfaces.", "A search with twice the effort and another seed led DFT to a form of one of the changed surfaces over 0.1 eV lower in 11 of 46 repeated cases (by up to 1.33 eV). Those repeats were made without any deeper search. On halides, slabs with 1.5 to 2.1 times the atoms changed 12 cases' energies by 0.076 eV on average (2.1% of their mean size), and by at most 0.22. VASP, on the same structures and where it found the same total moments, changed 26 cases' energies by 0.035 eV on average (1.3% of their mean size), and by at most 0.18. A finer k-mesh changed 24 cases' energies by 0.007 eV on average (0.2% of their mean size), and by at most 0.08.", "With two or more ligands on the atom, one search alone can miss a far lower form. ", "Molecules and crystals passed our check of the changes between like cases, against measured or tabulated enthalpies, which include the vibrations that these energies lack. r²SCAN+rVV10's mean errors, with their shares of the enthalpies' mean size, were 0.17 eV (5%) for 19 sublimations of halides, 0.10 eV (9%) for 13 gaseous dimers and adducts, 0.31 eV (33%) for 9 gas reactions that each exchange two to four F for Cl (half of it from InF₃ alone) and 0.33 eV (35%) for 4 reactions that form gaseous acetylacetonates. In the first two groups its values mostly lie above the enthalpies. On r²SCAN+rVV10's structures the four shares were 4, 8, 50 and 52% in HSE06-D3(BJ); 11, 10, 39 and 46% in rev-vdW-DF2; 43, 42, 41 and 53% in RPBE; 4, 5, 35 and 24% in ωB97M-V.", "Energies are electronic ones, extrapolated to no smearing, with no zero-point, thermal or entropy terms and no spin–orbit coupling. They hold for this slab and coverage, and the slab's size wasn't varied for this case.", "These are differences between minima. No barrier was calculated, nor any decomposition of the ligands, and each gas is the one written molecule, though some would condense or form larger ones."], "doubts": ["Some of these results are doubtful; see the notes after them."], "values": [{"quantity": "energy to take up the last ligand", "definition": "[the surface with 3 Cl and 1 CH₃CN on its Al atom and 3 H on its O atoms] + CH₃CN → [the surface with 3 Cl and 2 CH₃CN on its Al atom and 3 H on its O atoms]", "eV": {"r²SCAN+rVV10": -0.69, "HSE06-D3(BJ)": -0.73, "rev-vdW-DF2": -0.55, "RPBE": -0.06, "ωB97M-V": -0.59}, "agreement": "The 4 methods with dispersion agree on the sign, and span 0.18 eV, or 26% of r²SCAN+rVV10's value. RPBE, without dispersion, has the same sign as r²SCAN+rVV10."}, {"quantity": "energy for the atom to leave with its ligands", "definition": "[the surface with 3 Cl and 2 CH₃CN on its Al atom and 3 H on its O atoms] → [the surface without its Al atom and with 3 H in its place] + AlCl₃(CH₃CN)₂", "eV": {"r²SCAN+rVV10": 3.17, "HSE06-D3(BJ)": 3.48, "rev-vdW-DF2": 2.81, "RPBE": 1.14, "ωB97M-V": 3.11}, "agreement": "The 4 methods with dispersion agree on the sign, and span 0.67 eV, or 21% of r²SCAN+rVV10's value. RPBE, without dispersion, has the same sign as r²SCAN+rVV10."}, {"quantity": "energy of the whole removal from this site", "definition": "[the starting surface] + 3 HCl + 2 CH₃CN → [the surface without its Al atom and with 3 H in its place] + AlCl₃(CH₃CN)₂", "eV": {"r²SCAN+rVV10": -3.13, "HSE06-D3(BJ)": -2.89, "rev-vdW-DF2": -2.77, "RPBE": -2.31, "ωB97M-V": -2.86}, "agreement": "The 4 methods with dispersion agree on the sign, and span 0.36 eV, or 12% of r²SCAN+rVV10's value. RPBE, without dispersion, has the same sign as r²SCAN+rVV10."}, {"quantity": "energy of the whole removal from the bulk crystal", "definition": "[one Al atom's share of the bulk crystal] + 3 HCl + 2 CH₃CN → AlCl₃(CH₃CN)₂ + 1.5 H₂O", "eV": {"r²SCAN+rVV10": -0.21, "HSE06-D3(BJ)": -0.13, "rev-vdW-DF2": -0.21, "RPBE": -0.6, "ωB97M-V": -0.02}, "agreement": "The 4 methods with dispersion agree on the sign, and span 0.19 eV, or 90% of r²SCAN+rVV10's value. RPBE, without dispersion, has the same sign as r²SCAN+rVV10."}], "notes": ["In the search for the surface with 3 Cl and 1 CH₃CN on its Al atom and 3 H on its O atoms, the learned potential met a form 2.78 eV below its own lowest, in which a ligand was no longer bonded to the reacting atom, and which DFT didn't calculate. That form was passed over, so the state may be metastable.", "With 3 Cl and 1 CH₃CN, the Al atom has moved 4.5 Å from its site, and is already partly removed.", "With 3 Cl and 1 CH₃CN, a ligand is mainly bonded to a neighbouring Al atom.", "In the search for the surface with 3 Cl and 2 CH₃CN on its Al atom and 3 H on its O atoms, the learned potential met a form 2.91 eV below its own lowest, in which a ligand was no longer bonded to the reacting atom, and which DFT didn't calculate (DFT met a form 0.51 eV lower in which a ligand was no longer bonded to the reacting atom). That form was passed over, so the state may be metastable.", "With 3 Cl and 2 CH₃CN, the Al atom has moved 7.0 Å from its site, and is already partly removed.", "In r²SCAN+rVV10 the first CH₃CN's uptake costs 1.42 eV. So the state with one may be a forced one, or have a lower form, which makes the second's uptake look stronger."], "states": {"about": "All of these are r²SCAN+rVV10's, unless a key names another method. An atom's number is its place in the cell, and a bonded neighbour is any atom within about 1.3 times the sum of the covalent radii. A slab's gap and edges are those of the whole thin slab at its k-points, surface states and underside included, so they aren't the material's own. Where a molecule has no bound empty level, its LUMO is a state of its box. The dipole is the whole cell's, and is positive where its positive end is on top. Numbers differ from state to state. Positions are those of the reacting atom, its ligands and their bonded neighbours, or of the atoms around a vacancy, with the vacuum along +z.", "each": [{"state": "the starting surface", "formula": "Al₅₆O₈₄", "bonded_neighbours_Å": {"Al139": "O130 1.69, O126 1.69, O118 1.69"}, "bonds_that_tie_it_to_the_surface_Å": {"Al139": [1.69, 1.69, 1.69]}, "bader_charges_e": {"Al139": 2.55}, "gap_eV": {"r²SCAN+rVV10": 5.37, "HSE06-D3(BJ)": 6.18}, "band_edges_from_the_vacuum_eV": {"r²SCAN+rVV10": {"highest_filled": -6.65, "lowest_empty": -1.28}, "HSE06-D3(BJ)": {"highest_filled": -7.37, "lowest_empty": -1.19}}, "dipole_e_Å": 0.01}, {"state": "the surface with 3 Cl and 1 CH₃CN on its Al atom and 3 H on its O atoms", "formula": "Al₅₆C₂H₆NO₈₄Cl₃", "other_starts_relaxed_by_dft_lie_higher_by_eV": [0.0, 0.07, 0.2, 0.21, 0.67, 0.75], "bonded_neighbours_Å": {"Al139": "O123 1.79, N146 1.92, Cl142 2.14, Cl152 2.33, Cl144 2.64", "H141": "O118 0.96", "H143": "O126 0.97", "H145": "O130 0.96"}, "bonds_that_tie_it_to_the_surface_Å": {"Al139": [1.79]}, "ligands'_bonds_to_metal_atoms_Å": ["Cl: Cl142–Al139 2.14", "Cl: Cl144–Al136 2.18, Cl144–Al139 2.64", "CH₃CN: N146–Al139 1.92", "Cl: Cl152–Al137 2.24, Cl152–Al139 2.33"], "rise_from_its_starting_place_Å": 2.07, "bader_charges_e": {"Al139": 2.53, "Cl142": -0.81, "Cl144": -0.84, "N146": -1.56, "Cl152": -0.84, "sum over the ligands": -2.51}, "gap_eV": {"r²SCAN+rVV10": 4.76, "HSE06-D3(BJ)": 5.98}, "dipole_e_Å": -0.1}, {"state": "the surface with 3 Cl and 2 CH₃CN on its Al atom and 3 H on its O atoms", "formula": "Al₅₆C₄H₉N₂O₈₄Cl₃", "other_starts_relaxed_by_dft_lie_higher_by_eV": [0.02, 0.05], "bonded_neighbours_Å": {"Al139": "N152 1.91, N146 1.92, Cl141 2.12, Cl142 2.32, Cl144 2.35", "H143": "O130 0.96", "H145": "O118 0.96", "H158": "O126 0.97"}, "bonds_that_tie_it_to_the_surface_Å": {"Al139": "none"}, "ligands'_bonds_to_metal_atoms_Å": ["Cl: Cl141–Al139 2.12", "Cl: Cl142–Al137 2.28, Cl142–Al139 2.32", "Cl: Cl144–Al134 2.28, Cl144–Al139 2.35", "CH₃CN: N146–Al139 1.92", "CH₃CN: N152–Al139 1.91"], "rise_from_its_starting_place_Å": 3.13, "bader_charges_e": {"Al139": 2.54, "Cl141": -0.82, "Cl142": -0.84, "Cl144": -0.84, "N146": -1.55, "N152": -1.56, "sum over the ligands": -2.53}, "gap_eV": {"r²SCAN+rVV10": 4.53, "HSE06-D3(BJ)": 5.73}, "band_edges_from_the_vacuum_eV": {"r²SCAN+rVV10": {"highest_filled": -6.61, "lowest_empty": -2.07}, "HSE06-D3(BJ)": {"highest_filled": -7.4, "lowest_empty": -1.67}}, "dipole_e_Å": -0.16}, {"state": "CH₃CN", "formula": "C₂H₃N", "bader_charges_e": {"N1": -1.26}}, {"state": "the surface without its Al atom and with 3 H in its place", "formula": "Al₅₅H₃O₈₄", "bonded_neighbours_Å": {"H140": "O130 0.96", "H141": "O126 0.97", "H142": "O118 0.96", "O130": "H140 0.96, Al111 1.80, Al102 1.89", "O118": "H142 0.96, Al107 1.80, Al104 1.89", "O126": "H141 0.97, Al112 1.79, Al105 1.86"}, "gap_eV": {"r²SCAN+rVV10": 5.38, "HSE06-D3(BJ)": 6.21}, "dipole_e_Å": 0.02}, {"state": "AlCl₃(CH₃CN)₂", "formula": "AlC₄H₆N₂Cl₃", "bonded_neighbours_Å": {"Al1": "N11 2.05, N5 2.05, Cl3 2.15, Cl4 2.15, Cl2 2.16"}, "bader_charges_e": {"Al1": 2.52, "Cl2": -0.83, "Cl3": -0.83, "Cl4": -0.83, "N5": -1.42, "N11": -1.42}, "homo_lumo_gap_eV": {"r²SCAN+rVV10": 5.43, "HSE06-D3(BJ)": 6.4}}, {"state": "HCl", "formula": "HCl", "bonded_neighbours_Å": {"H1": "Cl2 1.28"}, "bader_charges_e": {"H1": 0.29, "Cl2": -0.29}}, {"state": "H₂O", "formula": "H₂O", "bonded_neighbours_Å": {"H1": "O2 0.96"}, "bader_charges_e": {"H1": 0.57, "O2": -1.14}}]}, "notes_on_the_results": {"doubts": ["In the surface with 3 Cl and 2 CH₃CN on its Al atom and 3 H on its O atoms the ligands come within 2.9 Å of their periodic images, so its energy is that of a crowded layer."]}, "run_times": ["r²SCAN+rVV10 relaxation in our DFT code, with the learned potential PET-MAD choosing the steps, 14 runs (140 to 158 atoms): 36 to 636 s each on 16 vCPUs (AMD EPYC, Intel Xeon, Intel Xeon 6975P-C).", "r²SCAN+rVV10 single point in our DFT code, with a search for lower electronic states, 14 runs (140 to 158 atoms): 47 to 165 s each on 16 vCPUs (AMD EPYC, AMD EPYC 9755, Intel Xeon, Intel Xeon 6975P-C).", "search for low forms with the learned potential PET-MAD and D3(BJ), 26 runs (142 to 170 atoms): 1,371 to 8,160 s each on 16 vCPUs (AMD EPYC, Intel Xeon).", "search for low forms with the learned potential PET-MAD and D3(BJ) (140 atoms): 2,277 s on 32 vCPUs (Intel Xeon).", "rev-vdW-DF2 single point in our DFT code, with a search for lower electronic states, 5 runs (140 to 158 atoms): 32 to 120 s each on 16 vCPUs (AMD EPYC, Intel Xeon).", "RPBE single point in our DFT code, with a search for lower electronic states, 5 runs (140 to 158 atoms): 20 to 62 s each on 16 vCPUs (AMD EPYC, Intel Xeon 6975P-C).", "HSE06-D3(BJ) single point in our DFT code, with a search for lower electronic states, 3 runs (140 to 142 atoms): 14 to 16 s each on one H200.", "ωB97M-V single point in our DFT code, with a search for lower electronic states, 2 runs (140 to 142 atoms): 20 to 26 s each on one H200.", "HSE06-D3(BJ) single point in our DFT code, with a search for lower electronic states, 2 runs (152 to 158 atoms): 15 to 17 s each on one H100.", "ωB97M-V single point in our DFT code, with a search for lower electronic states, 3 runs (142 to 158 atoms): 30 to 32 s each on one H100.", "search for a molecule's low forms with the learned potential OrbMol-v2, 4 runs (2 to 16 atoms): 8 to 79 s each on 8 vCPUs (AMD EPYC).", "r²SCAN+rVV10 relaxation of a molecule in our DFT code, with the learned potential OrbMol-v2 choosing the steps, 4 runs (2 to 16 atoms): 13 to 215 s each on 16 vCPUs (AMD EPYC, Intel Xeon).", "r²SCAN+rVV10 single point of a molecule in our DFT code, with a search for lower electronic states, 3 runs (2 to 6 atoms): 32 to 62 s each on 8 vCPUs (AMD EPYC, Intel Xeon).", "rev-vdW-DF2 single point of a molecule in our DFT code, with a search for lower electronic states, 3 runs (2 to 6 atoms): 18 to 24 s each on 8 vCPUs (AMD EPYC).", "RPBE single point of a molecule in our DFT code, with a search for lower electronic states, 3 runs (2 to 6 atoms): 9 to 12 s each on 8 vCPUs (AMD EPYC).", "HSE06-D3(BJ) single point of a molecule in our DFT code, with a search for lower electronic states, 3 runs (2 to 6 atoms): 17 to 26 s each on 8 vCPUs (AMD EPYC).", "a run of our DFT code that needed more memory (6 atoms): 226 s on 8 vCPUs (Intel Xeon).", "ωB97M-V single point of a molecule in our DFT code, with a search for lower electronic states (6 atoms): 77 s on 16 vCPUs (AMD EPYC).", "r²SCAN+rVV10 single point of a molecule in our DFT code, with a search for lower electronic states (16 atoms): 72 s on 16 vCPUs (AMD EPYC).", "rev-vdW-DF2 single point of a molecule in our DFT code, with a search for lower electronic states (16 atoms): 41 s on 16 vCPUs (Intel Xeon 6975P-C).", "RPBE single point of a molecule in our DFT code, with a search for lower electronic states (16 atoms): 25 s on 16 vCPUs (AMD EPYC).", "HSE06-D3(BJ) single point of a molecule in our DFT code, with a search for lower electronic states (16 atoms): 12 s on one H100.", "ωB97M-V single point of a molecule in our DFT code, with a search for lower electronic states (16 atoms): 22 s on one H100.", "ωB97M-V single point of a molecule in our DFT code, with a search for lower electronic states, 2 runs (2 to 3 atoms): 60 to 66 s each on 8 vCPUs (AMD EPYC).", "r²SCAN+rVV10 single point of the bulk crystal in our DFT code, with a search for lower electronic states (10 atoms): 4 s on 16 vCPUs (AMD EPYC).", "rev-vdW-DF2 single point of the bulk crystal in our DFT code, with a search for lower electronic states (10 atoms): 5 s on 16 vCPUs (AMD EPYC).", "RPBE single point of the bulk crystal in our DFT code, with a search for lower electronic states (10 atoms): 4 s on 16 vCPUs (AMD EPYC).", "HSE06-D3(BJ) single point of the bulk crystal in our DFT code, with a search for lower electronic states (10 atoms): 13 s on one H200.", "ωB97M-V single point of the bulk crystal in our DFT code, with a search for lower electronic states (10 atoms): 15 s on one H200."]}